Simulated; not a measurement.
{"property": "XPS core-level shifts at a defect", "host": "silicon", "formula": "Si", "space_group": "Fd-3m", "defect": "As on a site of Si next to a vacancy of Si", "symbol": "As_Si–v_Si(+1)", "charge": 1, "series": ["Core-level shifts of As in silicon", "Core-level shifts of the host's atoms around a guest on a site of Si next to a vacancy of Si in silicon"], "method": "Every value is calculated by DFT, and not measured, in the plane-wave PAW program VASP 6.6.1. The cell has 216 sites, on a lattice from r²SCAN in our DFT code, with one mean-value k-point, a cutoff of 320 eV and the PAW files As_GW and Si_GW. The start is the lowest state of this charge in an earlier search of many sites, shapes and spins, in r²SCAN and HSE06. Its relaxation is in the meta-GGA r²SCAN, as a closed shell. That state's bonds, charges and core levels are used to choose at most three atoms, within 5.5 Å of the defect. On that structure, r²SCAN, the screened hybrid HSE06 and the GGA PBEsol give each one's binding energy as the difference of two total energies (ΔSCF), without and with a whole core hole. Its electron leaves the cell, the valence electrons relax, and the atoms and the other core electrons are held. The hole has no spin, and there is no spin–orbit coupling. Such an energy holds a constant of the PAW file, so only its shift is given, from a reference in the same supercell. Our own code aligns each cell with the perfect one by its far atoms' core levels, and takes out the potential of a charged defect's images, as Kumagai and Oba's point charges (Phys. Rev. B 89, 195205) in the crystal's calculated static permittivity. The warm-ups start from neutral atoms' density, which in a charged cell draws a harmless warning from VASP's mixer (BRMIX).", "definitions": "A positive shift is to a higher binding energy. It's that between two peaks of one sample, with one Fermi level, in the limit of few defects. A defect that moves the Fermi level also moves all the peaks together, which isn't counted. A charged defect's own potential is counted, with no screening by free carriers or by a nearby defect of the other sign. The initial-state part is from the Kohn–Sham core level in the ground state, and the screening part is the rest, which is negative where the electrons screen the hole better than at the reference. The final state is the one that an SCF with a closed shell reached, and there are no satellites, widths or intensities. Few atoms lie beside a dilute defect, so a shift doesn't show that its peak could be seen. A small v is a vacancy.", "lab_check": "This method missed its lab check, whose mark was a mean miss of 25%. On 36 shifts of a host's atom with one or two known bonds changed, r²SCAN's mean miss was 0.63 eV, or 56% of the measured shifts' mean size (59% in HSE06 and 52% in PBEsol). Of the 34 that were measured at 0.3 eV or more, it gave 33 the right sign and 1 almost no shift, but it gave the smaller shift of Si–H in silicon the wrong sign. All are lines of O, C, Si, Ge or As, so no metal's line was checked, and none was measured at a lone defect in a bulk crystal. They are of the same bond at a surface, at an interface or in a film, where its strain, screening and charge differ. Our shift was too large in 13 of the 14 where our defect was charged (mostly O–H), and too small in 15 of the 22 where it was neutral. On 6 shifts between two forms of a guest, mostly in heavily doped or implanted samples, r²SCAN's mean miss was 2.55 eV (89%), with every sign right. Most of that miss is from two shifts in SiO₂ between forms of opposite charge, which it made about 2.5 times too large.", "known_error": "In our tests in r²SCAN, a cell about twice as large moved 35 shifts at 16 charged defects by a mean 0.02 eV (1.5% of their mean size) and at most 0.08, and 12 shifts at 6 neutral ones by a mean 0.04 eV (6%) and at most 0.15, at a deep defect in silicon. A cutoff of 600 eV with harder PAW files for the light elements moved 20 shifts by a mean 0.01 eV (0.7%). Like atoms' core levels in the perfect cells differ by up to 0.04 eV, and mostly by under 0.01, so a shift of under 0.1 eV means little. Searching 61 defects again, with three times the random moves, found a lower state at 7 of their 183 stable charges (4%).", "notes": ["With one k-point, atoms that should be alike beside a deep defect in silicon can differ in their places and shifts, and the most shifted of them is the one given. ", "This PAW file for As freezes the shallow 3d shell that holds the hole, which can put its shifts off, above all beside O or F. ", "In our tests on a few gas molecules, the frozen core of this PAW file for Si made Si 2p shifts about 10% larger than all-electron ΔSCF's in PySCF with bonds to F or Cl, and about 20% with bonds to O."], "lines": [{"line": "As 3d", "atom": "As1", "which": "the defect's own As", "neighbours_in_r²SCAN": "3 Si at 2.41 Å", "against": "the line of As_Si(+1) in the same crystal", "shift_eV": {"r²SCAN": -1.06, "HSE06": -1.05, "PBEsol": -0.95}, "agreement_between_methods": "The three methods agree on the sign. They span 0.11 eV, or 11% of their mean size.", "parts_in_r²SCAN_eV": {"initial_state": -1.1, "screening": 0.04}, "alignment_and_images_included_in_r²SCAN_eV": -0.08, "reference_sites_in_r²SCAN": [{"neighbours": "4 Si at 2.42 Å"}]}, {"line": "Si 2p", "atom": "Si7", "which": "the Si whose bonds the defect changes most, or one of several such, which is on or near a site of its own, 2.4 Å from the nearest part of the defect", "neighbours_in_r²SCAN": "3 Si at 2.34 to 2.36 Å and 1 As at 2.41 Å", "against": "the line of Si in the perfect crystal", "shift_eV": {"r²SCAN": 0.4, "HSE06": 0.42, "PBEsol": 0.36}, "agreement_between_methods": "The three methods agree on the sign. They span 0.06 eV, or 15% of their mean size.", "parts_in_r²SCAN_eV": {"initial_state": 0.44, "screening": -0.04}, "alignment_and_images_included_in_r²SCAN_eV": 0.13, "reference_sites_in_r²SCAN": [{"neighbours": "4 Si at 2.36 Å"}]}, {"line": "Si 2p", "atom": "Si3", "which": "of the Si at and around the defect, the one with the largest initial-state shift, which is on or near a site of its own, 2.3 Å from the nearest part of the defect", "neighbours_in_r²SCAN": "3 Si at 2.33 to 2.37 Å", "against": "the line of Si in the perfect crystal", "no_value": {"r²SCAN": "With the core hole, the far atoms feel about half of the usual charge or less, by a rough test of ours. So unless a filled defect level is only polarised, the valence band may have given the defect much of an electron, leaving a hole spread over the cell, whose energy this cell can't give."}}], "structure_in_r²SCAN": {"shape": "One As lies on a 4-fold site of Si, with 3 Si at 2.41 Å. A 4-fold site of Si is empty, 2.17 Å from the As.", "largest_force_eV_per_Å": 0.02, "triplet_above_the_closed_shell_at_this_structure_and_k_point_eV": 0.55, "nearest_and_most_shifted_atoms": {"columns": "atom, x, y and z (Å from the defect's middle), and initial-state shift (eV; As 3d and Si 2p) from its own site in the perfect crystal, or for one of the defect's own atoms from its reference", "rows": ["As1 -0.627 -0.627 0.627 -1.10", "Si2 -0.598 1.981 -1.977 +0.74", "Si3 1.978 1.982 0.599 +0.74", "Si4 1.983 -0.604 -1.983 +0.73", "Si5 0.562 -2.107 2.108 +0.44", "Si6 -2.107 -2.107 -0.562 +0.44", "Si7 -2.107 0.562 2.107 +0.44", "Si8 3.289 0.610 2.027 +0.36", "Si9 -2.026 0.610 -3.289 +0.36", "Si10 -2.028 3.291 -0.608 +0.36", "Si11 0.609 3.291 2.029 +0.36", "Si12 3.291 -2.029 -0.608 +0.36", "Si13 0.609 -2.029 -3.291 +0.36", "Si14 -3.433 -0.739 -1.955 +0.20", "Si15 1.955 -3.434 0.740 +0.20", "Si16 1.955 -0.739 3.433 +0.20"]}, "references": {"As_Si(+1)": "One As lies on a 4-fold site of Si, with 4 Si at 2.42 Å."}, "primitive_cell_Å": ["0.0000 2.7221 -2.7221", "-2.7221 -2.7221 0.0000", "0.0000 2.7221 2.7221"], "supercell_matrix": [[-3, -6, -3], [-3, 0, 3], [-3, 0, -3]], "nearest_image_Å": 16.3}, "run_times": ["r²SCAN relaxation in VASP, with core levels, a triplet's single point and Bader charges, 2 runs (215 to 216 atoms): 805 to 869 s each on 16 vCPUs (AMD EPYC, Intel Xeon).", "r²SCAN relaxation of the perfect cell in VASP, with core levels and Bader charges (216 atoms): 466 s on 16 vCPUs (AMD EPYC).", "r²SCAN single point in VASP, and its Bader charges in critic2 (216 atoms): 447 s on 16 vCPUs (Intel Xeon).", "r²SCAN single points without a core hole and with each, in VASP, from a semilocal warm-up, 3 runs (215 to 216 atoms): 488 to 1,106 s each on 16 vCPUs (AMD EPYC, Intel Xeon).", "HSE06 single point without a core hole, in VASP, from a semilocal warm-up, 3 runs (215 to 216 atoms): 1,251 to 1,477 s each on 16 vCPUs (AMD EPYC, Intel Xeon).", "HSE06 single point with a core hole, in VASP, from a semilocal warm-up, 4 runs (215 to 216 atoms): 819 to 1,381 s each on 16 vCPUs (AMD EPYC).", "PBEsol single points without a core hole and with each, in VASP, from a semilocal warm-up, 3 runs (215 to 216 atoms): 297 to 863 s each on 16 vCPUs (AMD EPYC).", "PBEsol single point without a core hole, in VASP, from a semilocal warm-up (216 atoms): 156 s on 16 vCPUs (AMD EPYC)."]}